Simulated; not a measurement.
{"formula": "LiAgBr3", "space_group": "Cc", "property": "plasma frequency and Fermi velocity", "method": {"name": "r²SCAN+rVV10", "program": "The DFT code and BoltzTraP2 26.3.1", "known_error": "In our tests on 28 metals, its plasma frequencies missed the measured ones by 13% in the median and were mostly too high, most of all in the magnets Fe and FeSn, at 1.7 and 2.6 times the measured."}, "notes": ["BoltzTraP2 interpolated the bands from 1791 irreducible k-points. The sums over the Fermi surface are at 300 K, without spin–orbit coupling. The plasma frequency is Drude's, unscreened. All electrons are taken to have one mean free path λ, which isn't calculated. Correlations that make electrons heavier are left out."], "caution": "The crystal's structure or ground state is in some doubt; see the notes after the results.", "values": {"plasma_frequency_eV": 1.65, "rms_fermi_velocity_1e5_m_per_s": 2.66, "resistivity_times_mean_free_path_1e-16_ohm_m2": 50.1, "lowest_plasma_frequency_eV": 1.32, "highest_plasma_frequency_eV": 2.11, "resistivity_times_mean_free_path_along_best_axis_1e-16_ohm_m2": 32.6, "resistivity_times_mean_free_path_along_worst_axis_1e-16_ohm_m2": 73.0}, "structure": {"cell": {"a": 11.355, "b": 6.969, "c": 7.209, "beta": 120.19}, "sites": [["Li", "4a", 0, 0.2405, 0], ["Ag", "4a", 0.1831, 0.25, 0.5569], ["Br", "4a", 0.0957, 0.4238, 0.7816], ["Br", "4a", 0.2534, 0.0993, 0.2959], ["Br", "4a", 0.4344, 0.3936, 0.7959]], "relaxed_in": "r²SCAN+rVV10", "starting_structure": "a calculated one from the Alexandria database"}, "ground_state": {"method": "r²SCAN+rVV10", "program": "dft", "energy_above_hull_meV_per_atom": 34, "magnetic_order": "none"}, "notes_on_the_results": {"notes": ["The plasma frequency is 2.11 eV at 17° from the normal to the bc plane, 1.41 at 17° from c and 1.32 along b, with a root mean square of 1.65. On their own k-mesh, these sums have 0.36 states per eV and atom at the Fermi level.", "The resistivity times λ is 32.6 × 10⁻¹⁶ Ω m² at 16° from the normal to the bc plane, 64.9 at 16° from c and 73.0 along b, with a harmonic mean of 50.1.", "The remaining notes are on the crystal's structure and ground state.", "By the formula's charges, there are holes on its Ag or its anions, which r²SCAN+rVV10 may spread too far. So the real crystal may have moments or a gap, as most other salts with such holes do in our calculations."]}, "run_times": {"this_property": ["r²SCAN+rVV10 single point with band energies, 8 runs (10 atoms, 192 k-points): from 13 s (bands at 320 k-points) to 45 s (bands at 896 k-points) on 16 vCPUs, summing to 3.7 min.", "BoltzTraP2, band interpolation and Boltzmann transport, 4 runs (10 atoms, 3 bands): from 3 s (88 irreducible k-points) to 20 s (1,791 irreducible k-points) on 4 vCPUs (Intel Xeon), summing to 33 s.", "Together these used 61 vCPU-minutes."]}}